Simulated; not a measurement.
{"title": "A matched pair for the selective deposition of Mo: Mo(PhEt)₂, with aniline as the inhibitor, on TiN(100) and on Al₂O₃", "precursor": "Mo(PhEt)₂ [bis(ethylbenzene)molybdenum]", "inhibitor": "aniline", "co-reactant": "H₂ [hydrogen]", "series": ["Selective deposition: each precursor, after aniline, on two surfaces. The first is bare TiN(100), and the second is amorphous Al₂O₃ with 7.2 OH per nm²", "Selective deposition: Mo(PhEt)₂ [bis(ethylbenzene)molybdenum], after each inhibitor, on two surfaces. The first is bare TiN(100), and the second is amorphous Al₂O₃ with 7.2 OH per nm²"], "method": "Plane-wave PAW DFT, on periodic slabs. Learned potentials quenched any glass and proposed the poses and paths, and r²SCAN+rVV10 refined the lowest, so it gives the structures, bond lengths and charges. The other functionals' energies are single points on those structures, with hybrids only where the slab has a gap. A lower pose or path may exist, and only a few sorts of first reaction were searched. On a layer those were up to three sorts at what is left of the surface, and one attack on the inhibitor.", "known_errors": "Such calculations failed our test of whether they predict a measured selectivity. A kinetic rule, which we fixed beforehand, turned their energies into a call of growth on one surface, on the other, or with no selectivity. It was right for 22 of 50 published cases (44%), where always saying “no selectivity” is right for 25. Of the 25 selective cases it got 6 and had 3 backwards, and it called 9 of the other 25 selective. Where all the functionals agreed it was right for 19 of 38. On 24 further cases it got 11, as does that same guess. This tests the slabs, the energies and that rule together, and says nothing of any one energy's accuracy. The simpler comparisons of rates that are given here weren't tested themselves, and neither they nor the methods' agreement should be read as a forecast of whether or where a film grows. Each surface is one small, ideal patch, which is taken to stay as it is. A rate is that of the most reactive site that was found, however scarce, so a face with few such sites can seem as reactive as one with many. Steps, grain boundaries, dirt, later reactions, the precursor's decomposition in the gas and the growth of nuclei are left out, so a ratio of first steps' rates isn't a film's selectivity. This method's transition states missed our check against measurements: r²SCAN+rVV10 put 18 of 19, mostly of small molecules on silicon and metals, lower against the gas than experiments do, and was off by 0.38 eV on average (76% of their mean size, or 3.7 decades in a rate at 250 °C), and rev-vdW-DF2 by 0.30 eV (59%). A second check judged r²SCAN+rVV10's mean errors by pass marks that we fixed beforehand. Its measurements are mostly of small molecules, and its desorptions mostly of weakly bound ones, near 200 K. The 55 free-energy barriers to desorption from metals were 22% off, mostly too high, which passes, but is no better than guessing one value for all (rev-vdW-DF2 was 30% off, mostly too low, and misses). Without Au and Ag r²SCAN+rVV10's error is 32%, which would miss. The 31 on bare oxides and graphite were 18% off, which passes (rev-vdW-DF2 was 29% off, and misses). The 20 prefactors of desorption were 1.5 decades off, mostly too high, which only just passes, but is no better than guessing one value for all. The 16 free-energy barriers to a first reaction on metals were 26% off, mostly too low, which misses (rev-vdW-DF2 was 26% off, mostly too low, and misses). The 14 free-energy barriers to a layer's decomposition on metals were 51% off, mostly too high, which misses, and is no better than guessing one value for all (rev-vdW-DF2 was 50% off, and misses). The worst was four times too high, in a perfect layer that left its fragments no free site, and 3 more layers gave no value. The 10 chances that a precursor reacts at a collision were 4.2 decades off, too high in 8, which misses, and is no better than guessing one value for all (rev-vdW-DF2 was 4.0 decades off, too high in 8, and misses). About half of those references are our estimates from the dose that saturates a face, whereas the calculation is for its best site. The 12 chances that H₂ or CH₄ reacts at a collision with a metal were 1.6 decades off, too high in 12, which passes (rev-vdW-DF2 was 1.0 decades off, too high in 10, and passes). The 43 full layers' densities were 27% off, which misses. On metals the outcome was right for 42 of 43 molecules that react on heating, and 18 of 27 that leave whole, which misses. Another 5 of its slowest cases hadn't ended. No rate was checked for a precursor of Mo, Ru or Hf, on a native oxide, or for any precursor on a layer. The Al₂O₃ slab isn't in its lowest form. The values here count from the slab as it was prepared, unless they say otherwise.", "definitions": "Energies are electronic ones, in eV, with no zero-point term. A binding energy, a top and a reaction energy count from the surface and the molecule apart, and are negative where they lie lower. A reaction's top is its highest saddle, or what stands in for one, and its products may lie higher still. Its barrier is that top above the whole molecule's bound state, as it's given. No barrier was searched between that state and the gas or a path's start, so the desorption barrier is taken as the binding's size. A reaction's values are those of the site where its path was followed, and its product may lie lower at another. A table of the fastest reaction's rates takes each method's own fastest at each temperature. But on a layer each reaction's way in from the gas was followed too, and gives the top where it's the harder step. A layer's loss counts from the intact layer, with any co-reactant apart. It's that of one of the better-held molecules, so a weaker one may go sooner, and the last ones later. A method that has no value for it is given r²SCAN+rVV10's in the fates. Those and the uptakes are a freshly dosed layer's, before any co-reactant. A star marks what is bound to the surface, and ·H a molecule or ligand that has taken up a hydrogen.", "rates": {"about": "Rates are by transition-state theory, from each named method's energies on r²SCAN+rVV10's structures, with a value for each temperature. The spread is the range of the methods' logarithms. rev-vdW-DF2 and optB88-vdW are close kin, so their agreement shows little. Gases are ideal, with their translation, rigid rotation, symmetry number and spin. Calculated vibrations are r²SCAN+rVV10's harmonic ones, of the whole molecule and of the surface's light atoms that it engages. A small imaginary one counts as real, and any under 50 cm⁻¹ is raised to that. Estimated vibrations come from a rule of ours, which turns a gas's rigid motions into soft vibrations and is fitted to calculated ones, so their prefactors are only typical ones. On 919 calculated states, most of them outside that fit, it misses the free energy's thermal part by 12% on average (about 13-fold in a rate at 280 °C), and by far more with bulky ligands, so it's shifted to match a like calculated state where there is one. For a bulky precursor that is bonded or reacting on an insulator's layer, that shift instead comes from fits of ours to how tightly its structure is held, made on about 4,000 calculated states. With each face left out in turn, they miss those states' thermal part by 5% on average (about threefold in a rate at 250 °C). They're less sure in the most crowded states, and at a top that is no saddle. On a conductor's layer the same fits are used, and are less sure, since they were made on insulators. They're corrected there by half of their mean miss on the clean face, for that precursor or else for others. Every site is taken to cover 0.2 nm², to match the calculated one, to ignore its neighbours and to trap each molecule that strikes it while it's empty. Desorption follows from that by detailed balance. “At once” marks a constant over kT/h, about 10¹³ s⁻¹, where this theory fails and no spread is given. A reaction's rate is how fast an unreacted site is converted for good, if that were its only reaction. A product can fall back until its by-product leaves, or until a further step uses it up, which is assumed to take a second. Only the time that a site spends unreacted is counted, so a rate can exceed that step's. A layer's group that leaves as a molecule counts as lost only once it's in the gas. An H atom that splits off an arriving molecule on a metal is assumed not to return. The rate includes the wait for a molecule, so it can't exceed the collisions, and methods that all reach that limit may still differ on the barrier. Tunnelling, other conformers and a weakly bound molecule's free gliding are left out, so the spread isn't the whole error. These are single steps on an ideal face, and not rates of growth.", "celsius": [150, 250, 350], "pressures_Pa": {"precursor": 10, "inhibitor": 100, "co-reactant": 100}}, "surfaces": {"TiN(100)": {"is": "bare TiN(100)", "work_function_eV": {"r²SCAN+rVV10": 2.79}}, "Al₂O₃": {"is": "amorphous Al₂O₃ with 7.2 OH per nm²", "note": "This is one patch of 1.1 nm² of one glass, whose sites differ from each other and from other patches'.", "slab's_band_edges_from_the_vacuum_eV": {"r²SCAN+rVV10": {"highest_filled": -6.72, "lowest_empty": -2.13}, "HSE06-D3(BJ)": {"highest_filled": -7.6, "lowest_empty": -1.92}}}}, "precursor_on_the_clean_surfaces": {"Al₂O₃": {"cell": "2.22 nm², 222 atoms before the gas, 1×1 k-points and 540 eV", "whole_molecule": {"held_by": "no bond or hydrogen bond, going by distances", "shortest_distances_Å": {"its H to the face's Al": 2.77}, "bader_charge_of_the_bound_molecule_e": 0.02, "binding_energy_eV": {"r²SCAN+rVV10": -1.14, "rev-vdW-DF2": -0.96, "optB88-vdW": -1.32, "HSE06-D3(BJ)": -1.27, "spread": "0.36 eV (32%)"}, "vibrations": "calculated", "desorption": {"log10_prefactor_per_second_at_250_C": 18.2, "log10_rate_constant_per_second": {"r²SCAN+rVV10": [6.0, 8.3, 9.9], "rev-vdW-DF2": [8.1, 10.0, 11.3], "optB88-vdW": [3.8, 6.6, 8.4], "HSE06-D3(BJ)": [7.1, 8.8]}}}, "fastest_reaction_by_r²SCAN+rVV10_at_250_C": {"equation": "O–H* + Mo(PhEt)₂ → O–Mo(PhEt)(PhEt·H)*", "doubts": ["Some of these results are doubtful; see the notes after them."], "sort": "addition of the face's O–H to its PhEt ligand and its Mo", "lengths_at_its_top_Å": {"O–H, parting": 1.27, "H–C, forming": 1.35, "Mo–O, forming": 2.02}, "bader_charge_of_the_gas's_atoms_at_its_end_e": 0.69, "vibrations": "calculated", "log10_prefactor_per_second_at_250_C": 12.0, "notes_on_the_results": {"doubts": ["By r²SCAN+rVV10 at 250 °C its product mostly falls back, so its rate rests on the assumed further step, and would be higher if that is quicker.", "Its reaction energy is that of a lower form of the product, to which no way was calculated."]}}, "other_reactions": [{"equation": "Mo(PhEt)₂ → Mo(PhEt)* + PhEt", "doubts": ["Some of these results are doubtful; see the notes after them."], "notes_on_the_results": {"doubts": ["Its saddle is very loose, or another motion's."]}}]}}, "inhibitor_on_the_clean_surfaces": {"TiN(100)": {"cell": "1.16 nm², 104 atoms before the gas, 3×3 k-points and 510 eV", "whole_molecule": {"held_by": "1 bond between its N and the face's Ti", "shortest_distances_Å": {"its N to the face's Ti": 2.37}, "bader_charge_of_the_bound_molecule_e": -0.05, "binding_energy_eV": {"r²SCAN+rVV10": -1.35, "rev-vdW-DF2": -1.16, "optB88-vdW": -1.31, "spread": "0.19 eV (14%)"}, "vibrations": "calculated", "desorption": {"log10_prefactor_per_second_at_250_C": 17.6, "log10_rate_constant_per_second": {"r²SCAN+rVV10": [2.8, 5.7, 7.6], "rev-vdW-DF2": [5.0, 7.5, 9.1], "optB88-vdW": [3.2, 6.0, 7.9], "spread": [2.2, 1.8, 1.5]}}}, "fastest_reaction_by_r²SCAN+rVV10_at_250_C": {"equation": "aniline → NHPh* + H*, by N–H scission, with the H going to the face's N", "doubts": ["Some of these results are doubtful; see the notes after them."], "sort": "scission of its N–H bond at the face's N", "lengths_at_its_top_Å": {"N–H, parting": 1.37, "H–N, forming": 1.25}, "bader_charge_of_the_gas's_atoms_at_its_end_e": -0.31, "reaction_energy_eV": {"r²SCAN+rVV10": -0.71, "rev-vdW-DF2": -0.42, "optB88-vdW": -0.57, "spread": "0.29 eV (41%)"}, "vibrations": "calculated and estimated", "log10_prefactor_per_second_at_250_C": 12.7, "notes_on_the_results": {"doubts": ["By r²SCAN+rVV10 at 250 °C its H could return within a second, so its rate holds only if that H is carried off."]}}, "other_reactions": [{"equation": "aniline → C₆H₆N* + H*, by C–H scission, on the face's metal atoms", "doubts": ["Some of these results are doubtful; see the notes after them."], "r²SCAN+rVV10": {"reaction_energy_eV": -0.55}, "notes_on_the_results": {"doubts": ["Its reaction energy is that of a lower form of the product, to which no way was calculated."]}}, {"equation": "aniline → C₆H₆N* + H*, by C–H scission, with the H going to the face's N", "r²SCAN+rVV10": {"reaction_energy_eV": -0.03}, "notes_on_the_results": {"doubts": ["At 250 °C its product mostly falls back."]}}]}, "Al₂O₃": {"cell": "1.11 nm², 111 atoms before the gas, 1×1 k-points and 540 eV", "whole_molecule": {"held_by": "1 bond between its N and the face's Al", "shortest_distances_Å": {"its N to the face's Al": 2.1}, "its_most_stretched_bond": "N–C, by 3%", "bader_charge_of_the_bound_molecule_e": 0.04, "binding_energy_eV": {"r²SCAN+rVV10": -1.44, "rev-vdW-DF2": -1.32, "optB88-vdW": -1.52, "HSE06-D3(BJ)": -1.51, "ωB97M-V": -1.55, "spread": "0.23 eV (16%)"}, "vibrations": "calculated", "desorption": {"log10_prefactor_per_second_at_250_C": 18.0, "log10_rate_constant_per_second": {"r²SCAN+rVV10": [2.4, 5.4, 7.4], "rev-vdW-DF2": [6.6, 8.4], "optB88-vdW": [1.5, 6.8], "HSE06-D3(BJ)": [1.7, 4.8, 6.9], "ωB97M-V": [6.6]}}}, "fastest_reaction_by_r²SCAN+rVV10_at_250_C": {"equation": "OH* + aniline → NHPh* + H₂O", "sort": "condensation of its N–H with the face's O–H group", "lengths_at_its_top_Å": {"N–H, parting": 1.31, "H–O, forming": 1.21, "Al–N, forming": 1.96}, "reaction_energy_with_the_by_product_in_the_gas_eV": {"r²SCAN+rVV10": 0.28, "rev-vdW-DF2": 0.31, "HSE06-D3(BJ)": 0.16, "ωB97M-V": 0.24}, "the_same_with_the_product_settled_to_a_lower_form_which_the_rates_do_not_use_eV": {"r²SCAN+rVV10": 0.14, "rev-vdW-DF2": 0.18, "optB88-vdW": 0.05, "HSE06-D3(BJ)": -0.06, "ωB97M-V": 0.05, "spread": "0.24 eV (171%)"}, "desorption_barrier_of_the_by_product_eV": {"r²SCAN+rVV10": 0.61, "rev-vdW-DF2": 0.57, "optB88-vdW": 0.6, "HSE06-D3(BJ)": 0.6, "ωB97M-V": 0.57, "spread": "0.04 eV (7%)"}, "vibrations": "calculated", "log10_prefactor_per_second_at_250_C": 12.6}, "other_reactions": [{"equation": "aniline → NHPh* + H*, by N–H scission", "r²SCAN+rVV10": {"reaction_energy_eV": -0.71}, "notes_on_the_results": {"doubts": ["At 250 °C its product mostly falls back."]}}]}}, "inhibitor_layers": {"TiN(100)": {"form": "a layer of C₆H₆N from aniline, held by N–Ti bonds (aniline → C₆H₆N* + ½ H₂)", "doubts": ["Some of these results are doubtful; see the notes after them."], "molecules_in_the_cell": 8, "height_Å": 6.5, "bonds_to_the_face": {"N–Ti": {"for_each_molecule": 1.0, "mean_Å": 1.97}}, "share_of_the_face_hidden_from_above": 0.92, "widest_opening_from_above_Å": 0.9, "widest_opening_with_one_missing_Å": 2.0, "energy_of_adding_the_first_eV": {"r²SCAN+rVV10": -1.27, "rev-vdW-DF2": -0.99, "optB88-vdW": -1.19, "spread": "0.28 eV (22%)"}, "loss_by_H₂": {"equation": "C₆H₆N* + H₂ → aniline + H*", "note": "In r²SCAN+rVV10 its top is crossed far faster than this, and the rate is set by the escape of what leaves.", "reaction_energy_with_the_by_product_adsorbed_eV": {"r²SCAN+rVV10": -0.02, "rev-vdW-DF2": 0.06, "optB88-vdW": 0.09, "spread": "0.11 eV"}, "reaction_energy_with_the_by_product_in_the_gas_eV": {"r²SCAN+rVV10": 1.66, "optB88-vdW": 1.86}, "vibrations": "calculated", "log10_rate_per_molecule_per_second": {"r²SCAN+rVV10": [-11.3, -7.4, -4.8], "rev-vdW-DF2": [-10.7, -6.9], "optB88-vdW": [-13.8, -9.4, -6.5]}}, "notes_on_the_results": {"doubts": ["The program warned of the cell with 4 molecules (density in vacuum).", "The program warned of the cell with 5 molecules (density in vacuum).", "The program warned of the cell with 6 molecules (density in vacuum).", "The program warned of the cell with 7 molecules (density in vacuum).", "The program warned of the cell with 8 molecules (density in vacuum).", "The program warned of the cell with 9 molecules (density in vacuum).", "The program warned of the layer with a hole (density in vacuum)."]}}, "Al₂O₃": {"form": "a layer of C₆H₆N from aniline, held by N–Al bonds, in place of some of the face's OH (aniline + OH* → C₆H₆N* + H₂O)", "molecules_in_the_cell": 5, "bonds_to_the_face": {"N–Al": {"for_each_molecule": 1.4, "mean_Å": 1.93}}, "hydrogen_bonds": {"the face's O–H to its N": {"for_each_molecule": 0.4, "mean_Å": 2.1}}, "share_of_the_face_hidden_from_above": 0.94, "widest_opening_from_above_Å": 1.5, "widest_opening_with_one_missing_Å": 2.7, "face's_protons_left_in_the_cell": {"O–H": 3}, "energy_of_adding_the_first_eV": {"r²SCAN+rVV10": 0.14, "rev-vdW-DF2": 0.19, "optB88-vdW": 0.05, "HSE06-D3(BJ)": -0.06, "ωB97M-V": 0.06, "spread": "0.25 eV (179%)"}, "loss_by_heat": {"equation": "C₆H₆N* + H* → aniline", "doubts": ["Some of these results are doubtful; see the notes after them."], "note": "In r²SCAN+rVV10 its top is crossed far faster than this, and the rate is set by the escape of what leaves.", "reaction_energy_with_the_by_product_adsorbed_eV": {"r²SCAN+rVV10": -0.53, "rev-vdW-DF2": -0.49, "optB88-vdW": -0.52, "HSE06-D3(BJ)": -0.57, "ωB97M-V": -0.64, "spread": "0.15 eV (28%)"}, "reaction_energy_with_the_by_product_in_the_gas_eV": {"r²SCAN+rVV10": 1.11, "rev-vdW-DF2": 1.03, "optB88-vdW": 1.32, "HSE06-D3(BJ)": 1.11, "ωB97M-V": 1.23, "spread": "0.29 eV (26%)"}, "vibrations": "calculated", "log10_rate_per_molecule_per_second": {"r²SCAN+rVV10": [0.8, 4.2, 6.6], "rev-vdW-DF2": [2.2, 5.4, 7.5], "optB88-vdW": [-1.5, 2.4, 5.0], "HSE06-D3(BJ)": [0.4, 6.3], "ωB97M-V": [-1.8, 2.1, 4.8]}, "notes_on_the_results": {"doubts": ["The layer is crowded, in that its weakest molecule gains 0.3 eV less than a lone one in r²SCAN+rVV10. Any one molecule's loss can relieve that, so a fast loss may only thin the layer."]}}, "loss_by_H₂": {"equation": "C₆H₆N* + H₂ → aniline + H*", "doubts": ["Some of these results are doubtful; see the notes after them."], "reaction_energy_with_the_by_product_in_the_gas_eV": {"r²SCAN+rVV10": 1.55, "rev-vdW-DF2": 1.4, "optB88-vdW": 1.68, "HSE06-D3(BJ)": 1.52, "ωB97M-V": 1.68, "spread": "0.28 eV (18%)"}, "vibrations": "calculated", "log10_rate_per_molecule_per_second": {"r²SCAN+rVV10": [-16.8, -12.8, -10.2], "rev-vdW-DF2": [-16.6, -12.7, -10.0], "optB88-vdW": [-16.9, -12.9, -10.2], "HSE06-D3(BJ)": [-17.0, -13.0, -10.3], "ωB97M-V": [-18.5, -14.3, -11.4], "spread": [1.9, 1.4]}, "notes_on_the_results": {"doubts": ["The layer is crowded, in that its weakest molecule gains 0.3 eV less than a lone one in r²SCAN+rVV10. Any one molecule's loss can relieve that, so a fast loss may only thin the layer."]}}, "notes_on_the_results": {"doubts": ["At 200 °C, with the inhibitor at 100 Pa and what it gives off at 0.1 Pa, this layer's free energy is about 1.2 eV a cell above that of the clean face, by r²SCAN+rVV10 and a lone molecule's thermal terms. So it would fill only with more of the inhibitor, or less of that gas."]}}}, "precursor_on_a_full_layer": {"TiN(100)": {"cell": "1.78 nm², with 264 atoms in the slab and its layer, 2×2 k-points and a cutoff of 510 eV", "not_searched": ["The clean face's reaction Mo(PhEt)₂ → C₁₆H₁₉Mo* + H*, by C–H scission, with the H going to the face's N wasn't searched here."], "whole_molecule": {"held_by": "no bond or hydrogen bond, going by distances", "shortest_distances_Å": {"its H to an inhibitor's H": 2.08}, "height_of_its_Mo_above_the_undisturbed_layer's_highest_heavy_atom_Å": 4.0, "bader_charge_of_the_bound_molecule_e": 0.22, "binding_energy_eV": {"r²SCAN+rVV10": -0.69, "rev-vdW-DF2": -0.64, "optB88-vdW": -0.91, "spread": "0.27 eV (39%)"}, "vibrations": "estimated", "desorption": {"log10_prefactor_per_second_at_250_C": 18.4, "log10_rate_constant_per_second": {"r²SCAN+rVV10": [11.5, 12.9, "at once"], "rev-vdW-DF2": [12.2, "at once", "at once"], "optB88-vdW": [8.9, 10.8, 12.0], "spread": [3.3, null, null]}}}}, "Al₂O₃": {"note": "These take the layer as given, though r²SCAN+rVV10 doesn't show it to stay at 150 or 250 or 350 °C.", "cell": "1.11 nm², with 166 atoms in the slab and its layer, 1×1 k-points and a cutoff of 540 eV", "doubts": ["Some of these results are doubtful; see the notes after them."], "not_searched": ["The clean face's reaction Mo(PhEt)₂ → Mo(PhEt)* + PhEt wasn't searched here."], "whole_molecule": {"held_by": "no bond or hydrogen bond, going by distances", "shortest_distances_Å": {"its Mo to an inhibitor's H": 3.17}, "height_of_its_Mo_above_the_undisturbed_layer's_highest_heavy_atom_Å": 3.3, "bader_charge_of_the_bound_molecule_e": 0.02, "binding_energy_eV": {"r²SCAN+rVV10": -0.76, "rev-vdW-DF2": -0.66, "optB88-vdW": -0.99, "HSE06-D3(BJ)": -0.82, "spread": "0.33 eV (43%)"}, "vibrations": "estimated", "desorption": {"log10_prefactor_per_second_at_250_C": 18.4, "log10_rate_constant_per_second": {"r²SCAN+rVV10": [10.7, 12.2, "at once"], "rev-vdW-DF2": [11.9, "at once", "at once"], "optB88-vdW": [8.0, 10.0, 11.3], "HSE06-D3(BJ)": [10.0, 11.7, 12.7], "spread": [null, null]}}}, "notes_on_the_results": {"doubts": ["The bound precursor comes within 2.4 Å of its periodic image, so its energy includes that contact."]}}}, "precursor_on_a_layer_with_one_molecule_missing": {"TiN(100)": {"cell": "1.78 nm², with 251 atoms in the slab and its layer, 2×2 k-points and a cutoff of 510 eV", "not_searched": ["The clean face's reaction Mo(PhEt)₂ → C₁₆H₁₉Mo* + H*, by C–H scission, with the H going to the face's N wasn't searched here."], "whole_molecule": {"held_by": "no bond or hydrogen bond, going by distances", "shortest_distances_Å": {"its H to an inhibitor's H": 2.19}, "height_of_its_Mo_above_the_undisturbed_layer's_highest_heavy_atom_Å": 2.2, "bader_charge_of_the_bound_molecule_e": 0.28, "binding_energy_eV": {"r²SCAN+rVV10": -0.82, "rev-vdW-DF2": -0.75, "optB88-vdW": -1.12, "spread": "0.37 eV (45%)"}, "vibrations": "estimated", "desorption": {"log10_prefactor_per_second_at_250_C": 18.4, "log10_rate_constant_per_second": {"r²SCAN+rVV10": [10.1, 11.7, 12.8], "rev-vdW-DF2": [10.8, 12.3, "at once"], "optB88-vdW": [6.4, 8.7, 10.3], "spread": [null]}}}, "fastest_reaction_by_r²SCAN+rVV10_at_250_C": {"equation": "[C₆H₆N]* + Mo(PhEt)₂ → [C₆H₆N]Mo(PhEt)* + PhEt, where the inhibitor's group is in square brackets", "sort": "an attack at a lone pair of the inhibitor's N", "reaction_energy_with_the_by_product_in_the_gas_eV": {"r²SCAN+rVV10": 1.21, "rev-vdW-DF2": 1.3, "optB88-vdW": 1.08, "spread": "0.22 eV (18%)"}, "desorption_barrier_of_the_by_product_eV": {"r²SCAN+rVV10": 0.63, "rev-vdW-DF2": 0.53, "optB88-vdW": 0.8, "spread": "0.27 eV (43%)"}, "vibrations": "estimated", "notes_on_the_results": {"doubts": ["Its energy rises all the way to its products, with no transition state."]}}, "other_reactions": [{"equation": "Mo(PhEt)₂ → C₁₆H₁₉Mo* + H*, by C–H scission, with the H going to an inhibitor's N", "r²SCAN+rVV10": {"reaction_energy_eV": 0.75}, "notes_on_the_results": {"doubts": ["At 250 °C its product mostly falls back."]}}]}, "Al₂O₃": {"note": "These take the layer as given, though r²SCAN+rVV10 doesn't show it to stay at 150 or 250 or 350 °C.", "cell": "1.11 nm², with 155 atoms in the slab and its layer, 1×1 k-points and a cutoff of 540 eV", "not_searched": ["The clean face's reaction Mo(PhEt)₂ → Mo(PhEt)* + PhEt wasn't searched here."], "whole_molecule": {"held_by": "no bond or hydrogen bond, going by distances", "shortest_distances_Å": {"its H to an inhibitor's C": 2.64}, "height_of_its_Mo_above_the_undisturbed_layer's_highest_heavy_atom_Å": 2.5, "bader_charge_of_the_bound_molecule_e": -0.01, "binding_energy_eV": {"r²SCAN+rVV10": -0.88, "rev-vdW-DF2": -0.78, "optB88-vdW": -1.17, "HSE06-D3(BJ)": -0.97, "spread": "0.39 eV (44%)"}, "vibrations": "estimated", "desorption": {"log10_prefactor_per_second_at_250_C": 18.4, "log10_rate_constant_per_second": {"r²SCAN+rVV10": [9.2, 11.0, 12.2], "rev-vdW-DF2": [10.5, 12.0, 13.0], "optB88-vdW": [5.9, 8.3, 9.9], "HSE06-D3(BJ)": [8.2, 10.2, 11.5], "spread": [3.7]}}}}}, "run_times": {"about": "Measured hours of all the calculations that this pair draws on, most of which other records share. A card is a GPU.", "programs": ["dft", "dft", "PET-MAD-S 1.6.0", "dft-python", "simple-dftd3 1.7"], "r²SCAN+rVV10": {"core_hours": 2334.41}, "rev-vdW-DF2": {"core_hours": 218.48}, "optB88-vdW": {"core_hours": 218.9}, "HSE06-D3(BJ)": {"core_hours": 28.51, "card_hours": 0.21}, "ωB97M-V": {"core_hours": 3.74, "card_hours": 0.2}, "searches, and other runs": {"core_hours": 1181.59, "card_hours": 0.41}}}